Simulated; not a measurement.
{"formula": "CuInCr4Se8", "space_group": "F-43m", "property": "relaxed structure and formation energy", "method": {"name": "r²SCAN", "program": "dft", "known_error": "On compounds other than oxides and halides in our tests, it missed measured formation enthalpies by 0.06 eV per atom and volumes by 1.6% on average. Its competing phases and elements may have used any of our builds. Put on one zero, their energies agreed within 0.13 meV per atom in nine of ten, but about one magnetic run in fifty ended in another state."}, "notes": ["A learned potential took the relaxation's first steps, and DFT finished it. No distortion of lower symmetry was looked for, except any that an order of spins or orbitals brings, so the crystal may be unstable against one.", "The hull is built from a list of measured and predicted phases of these elements, in the same method. Most of those were relaxed by a learned potential and then loosely by DFT, which in a few left the potential's cell as it was.", "In our tests the cohesive energies of 22 transition metals missed by 0.4 eV per atom on average, and a compound carries its elements' errors in proportion.", "A label such as Se1 counts that element's sites, in the structure's order.", "Our list of phases has no other structure of this formula, so none was compared.", "r²SCAN can choose the wrong magnetic order, or give one to a crystal that really has none."], "caution": "Some of these results are doubtful; see the notes after them.", "values": {"formation_energy_eV_per_atom": -0.785, "energy_above_hull_meV_per_atom": 0, "cohesive_energy_eV_per_atom": 3.68, "band_gap_eV": 0.13, "gap_is_direct": false, "least_direct_gap_eV": 0.19, "density_g_per_cm3": 5.62, "volume_Å3_per_atom": 21.49, "magnetic_order": "ferromagnetic", "kind_of_order_is_decided_in_this_method": true, "net_moment_μB_per_formula_unit": 12.0, "dimensions_of_bonding": 3, "is_polar": false, "nearest_neighbours_Å": {"Cu–Se": 2.46, "Cr–Se": 2.52, "In–Se": 2.56}, "neighbours": {"Cu": "4 Se at 2.46 Å [CuSe₄ tetrahedron]", "In": "4 Se at 2.56 Å [InSe₄ tetrahedron]", "Cr": "6 Se (3 at 2.52 and 3 at 2.57 Å) [CrSe₆ octahedron, angles 81 to 95°]", "Se1": "1 In at 2.56 Å and 3 Cr at 2.57 Å", "Se2": "1 Cu at 2.46 Å and 3 Cr at 2.52 Å"}, "shortest_distances_of_other_pairs_Å": {"Cr–Cr": 3.63}, "lowest_mixture_of_other_formulas": [{"formula": "Cr2Se3", "space_group": "R-3", "share_of_atoms": 0.714, "formation_energy_eV_per_atom": -0.834, "structure_is_from": "the Materials Project"}, {"formula": "CuInSe2", "space_group": "I-42d", "share_of_atoms": 0.286, "formation_energy_eV_per_atom": -0.559, "structure_is_from": "the Materials Project"}], "energy_above_that_mixture_meV_per_atom": -30}, "structure": {"cell": {"a": 10.637}, "sites": [["Cu", "4a", 0, 0, 0], ["In", "4c", 0.25, 0.25, 0.25], ["Cr", "16e", 0.6295, 0.6295, 0.6295], ["Se", "16e", 0.3892, 0.3892, 0.3892], ["Se", "16e", 0.8667, 0.8667, 0.8667]], "relaxed_in": "r²SCAN", "before_relaxation": {"source": "a calculated one from the Materials Project", "space_group": "F-43m", "cell": {"a": 10.639}, "sites": [["Cu", "4a", 0, 0, 0], ["In", "4c", 0.25, 0.25, 0.25], ["Cr", "16e", 0.6296, 0.6296, 0.6296], ["Se", "16e", 0.3891, 0.3891, 0.3891], ["Se", "16e", 0.8669, 0.8669, 0.8669]]}}, "notes_on_the_results": {"notes": ["Through its 4 Se, Cu shares corners with 12 Cr. Through its 4 Se, In shares corners with 12 Cr. Through its 6 Se, Cr shares edges with 6 Cr, and corners with 3 Cu and 3 In.", "The formation energy is relative to fcc Cu, tetragonal In, antiferromagnetic bcc Cr and trigonal Se.", "The relaxed crystal is itself among the listed phases, one from the Materials Project, and the Materials Project or the COD lists a sample in its space group.", "The gap depends on the magnetic order: on the k-points of the final runs in r²SCAN, an order with opposed spins at +7.5 meV per Cr has a gap about 0.6 eV wider than the given order's.", "The band gap runs from the top of the valence bands at Γ in the majority spin to the bottom of the conduction bands at Γ in the other. The least direct gap within one spin lies at Γ.", "Calculated moments can open a gap as narrow as this crystal's in one that is really a metal, as r²SCAN's do in TaSe₂, though a real gap may also be wider."]}, "run_times": {"relaxation_and_ground_state": ["r²SCAN single point, 8 runs: from 9 s (14 atoms, 4×4×4 k-mesh, light settings) to 40 s (28 atoms, 32 k-points, spin-polarised, light settings) on 4 vCPUs (AMD EPYC), summing to 3.1 min.", "r²SCAN single point, 3 runs (28 atoms, spin-polarised): from 15 s to 27 s (both of those: 32 k-points, light settings) on 16 vCPUs, summing to 63 s.", "r²SCAN relaxation (14 atoms, 5×5×5 k-mesh, spin-polarised, 6 steps): 17 s on 16 vCPUs (AMD EPYC).", "r²SCAN single point with band energies (14 atoms, 128 k-points, bands at 32 k-points, spin-polarised): 21 s on 16 vCPUs (AMD EPYC).", "r²SCAN single point with band energies, 2 runs (14 atoms, 128 k-points, bands at 2 k-points, spin-polarised): 25 to 26 s each on 4 vCPUs (AMD EPYC).", "Together these used 43 vCPU-minutes."]}}